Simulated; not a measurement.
{"material": "amorphous SiO₂/largely crystalline HfO₂ with an oxide layer of 50% La and 50% Tm", "family": "dipole layers between amorphous silica and largely crystalline hafnia", "design": {"dopant": "La", "codopant": "Tm", "share": 50}, "added_cations_1e14_per_cm2": {"La": 3.63, "Tm": 3.63}, "method": "Learned potentials made this structure. NEP89 quenched the two films, and PET-MAD relaxed them, and then, with every mass set to 25 u, melted the middle of the stack at 5000 K, held it at 3200 K for 4.5 ps, cooled it to 1400 K in 9 ps and then to 100 K, and relaxed it. r²SCAN in our DFT code at 500 eV (PAW, Γ point, dipole correction) then relaxed it for up to 12 steps, towards 0.12 eV/Å. Atoms tagged 0 stayed where the potentials put them, and those tagged 2 moved as one body. The undoped stacks' and crystalline oxides' values were calculated beforehand in our DFT code, with the same PAW files. A threshold shift is the vacuum step of a blank, which is the same stack with a layer of HfO₂, less this stack's. The learned potential is poor for open 4f shells, so it melted Lu in place of Tm, and only the DFT relaxation tells the two apart. There Tm is trivalent, with its 4f electrons held in the core, so their levels are left out of the gap.", "check_against_measurements": "This method missed its check: for six elements, differences between mean shifts were 0.32 V off, where 0.25 was allowed and predicting no change gives 0.44. That supports a large change's direction, and not its size. The other quantities are unchecked. No measured shift was compared for Tm.", "limits": "There is no silicon channel, gate metal or fixed charge, and the layer was put at the interface by hand. The potentials have no explicit long-range electrostatics. PET-MAD's energies favour large dipoles more than r²SCAN's do, so it probably exaggerates differences between layers. The slab's free faces can set its gap. The melt's height is fixed by an assumed volume for each oxide, which the added thickness mostly repeats.", "note": "This is one small glass. Its step scatters from glass to glass by 0.6 to 1.2 V, depending on the layer, so only the mean of many is a prediction. A state's shares are as our DFT code divides it among the atoms, and another division would give other shares.", "caution": "Some of these results are doubtful; see the notes after them.", "zero_of_the_shifts": "The blank only adds HfO₂ to HfO₂, which should shift nothing, yet its vacuum step lies 0.26 ± 0.05 V from that of the stack with no layer, for an unknown cause. So the zero of these shifts is unsure by about that much, and those from the blank were mostly more negative than the measured ones.", "threshold_shift_of_all_cells_V": {"mean": -0.441, "standard_error": 0.075, "cells": 128, "mean_from_the_stack_with_no_layer": -0.177}, "r2SCAN": {"vacuum_step_hafnia_less_silica_eV": -0.029, "slab_gap_eV": 3.963, "highest_filled_state_shares": {"O": 0.95, "Si": 0.0, "Hf": 0.05, "La": 0.0, "Tm": 0.0}, "lowest_empty_state_shares": {"O": 0.5, "Si": 0.11, "Hf": 0.02, "La": 0.35, "Tm": 0.02}, "threshold_shift_V": -1.353, "largest_force_left_eV_per_angstrom": 0.488, "dopants": {"La": {"effective_coordination_number": 4.56, "oxygen_bond_angstrom": 2.378, "share_of_its_oxygens_on_Si": 0.41, "share_of_its_oxygens_on_Hf": 0.47}, "Tm": {"effective_coordination_number": 5.27, "oxygen_bond_angstrom": 2.212, "share_of_its_oxygens_on_Si": 0.35, "share_of_its_oxygens_on_Hf": 0.5}}, "Si_O_Si_bridges": 43, "oxygens_on_one_Si": 10, "O_O_bonds": 0}, "structure_from_the_learned_potentials": {"cell_angstrom": [10.5, 10.5, 29.0], "elements": "O O O O O O O O Si O Si O O O Si O Si O O Si O Si O O Si Si Si O O O Si O O O Si O Si O O O Si O O O O O O O O Si Si Si Si O Si O O O O Si O O Si O Si O Si O O O Si Si Hf O O Hf Hf O O O O Hf O O O O O Hf O Hf O O O O Hf O O Hf O Hf O Hf O O O O O O Hf O O O O Hf Hf Hf O Hf O O Hf O O O Hf O Hf O O O Hf Hf O O Hf O Hf O O O Hf O Hf O O O O La O O O O La O O O O La Tm Tm O Tm La Tm", "tags": "00101010110110110010100000011110010101010110100010100010111100111010101121212222121221211112112121121212221122221211212211212212212211211112121111111111111111111111", "positions_angstrom": [[5.346, 7.885, 5.347], [6.791, 5.822, 5.748], [9.062, 7.802, 10.674], [0.037, 2.566, 6.563], [7.162, 6.205, 11.499], [3.437, 4.273, 7.982], [4.763, 5.239, 10.893], [1.665, 0.792, 5.595], [3.187, 8.001, 13.624], [7.394, 1.497, 10.31], [1.586, 2.216, 6.357], [7.054, 4.799, 9.431], [1.106, 9.178, 10.272], [2.336, 8.826, 7.093], [8.425, 0.906, 9.184], [9.785, 1.876, 9.268], [7.77, 0.373, 6.196], [4.191, 5.452, 5.723], [6.634, 3.654, 11.808], [1.474, 7.513, 7.57], [5.252, 1.458, 11.906], [8.383, 5.905, 6.017], [7.542, 0.557, 7.791], [5.347, 9.317, 7.543], [9.937, 8.491, 5.807], [5.214, 8.133, 8.658], [2.143, 9.734, 5.732], [1.578, 3.483, 9.619], [4.744, 8.522, 13.664], [3.854, 8.39, 9.596], [9.996, 9.198, 10.702], [5.153, 6.782, 7.743], [8.458, 3.424, 7.882], [2.737, 2.27, 12.219], [2.932, 2.97, 8.797], [3.246, 0.027, 10.956], [5.375, 6.476, 6.146], [7.017, 8.594, 12.293], [8.534, 5.994, 7.642], [3.095, 6.437, 14.062], [9.028, 3.075, 6.384], [7.612, 1.57, 13.034], [9.742, 4.534, 9.8], [8.937, 9.77, 5.896], [0.141, 2.671, 11.596], [9.098, 7.178, 5.27], [3.725, 9.862, 5.291], [1.899, 6.135, 6.79], [9.117, 10.016, 9.595], [8.52, 4.809, 8.753], [7.455, 7.703, 10.972], [2.922, 4.879, 6.551], [5.168, 9.394, 5.915], [10.449, 7.977, 7.261], [6.309, 8.093, 13.773], [0.84, 8.941, 5.028], [6.489, 8.067, 9.687], [0.947, 2.78, 14.178], [9.898, 9.765, 12.175], [1.347, 3.033, 12.649], [6.382, 10.398, 5.482], [2.355, 1.893, 7.743], [2.707, 9.05, 10.625], [3.949, 2.347, 9.852], [6.79, 2.014, 11.747], [8.192, 1.866, 5.688], [3.784, 1.505, 11.26], [2.261, 3.598, 5.759], [1.663, 6.982, 9.08], [8.988, 4.465, 5.532], [0.008, 3.088, 10.04], [6.337, 4.966, 10.865], [3.996, 2.478, 23.547], [7.27, 8.873, 14.794], [2.707, 4.231, 23.917], [5.551, 7.792, 18.743], [1.33, 4.23, 22.447], [0.208, 9.48, 22.15], [7.988, 5.973, 21.956], [7.982, 9.475, 21.956], [4.384, 9.468, 18.279], [3.993, 9.478, 23.548], [6.882, 4.28, 20.146], [5.461, 5.979, 22.149], [5.147, 7.728, 23.968], [9.39, 4.194, 20.066], [2.734, 9.478, 21.964], [2.499, 2.546, 16.66], [4.133, 7.756, 20.191], [0.391, 4.293, 18.68], [4.147, 4.186, 19.798], [7.952, 7.727, 23.908], [6.842, 7.721, 20.326], [3.282, 3.804, 15.308], [1.33, 7.731, 22.449], [1.602, 6.006, 18.396], [2.702, 0.728, 23.918], [2.932, 9.435, 19.801], [1.6, 7.786, 20.254], [3.998, 5.978, 23.545], [9.35, 0.798, 20.081], [6.582, 4.23, 22.442], [9.699, 4.944, 14.998], [10.393, 7.731, 23.972], [5.149, 4.229, 23.969], [2.704, 7.731, 23.92], [2.197, 8.978, 14.39], [1.64, 4.291, 20.347], [9.241, 9.478, 23.54], [2.738, 5.982, 21.963], [0.211, 2.481, 22.151], [5.457, 9.48, 22.152], [4.411, 6.182, 18.209], [9.243, 2.479, 23.54], [5.596, 0.671, 18.672], [0.353, 0.723, 18.66], [5.144, 0.73, 23.971], [3.131, 2.516, 19.952], [7.951, 0.731, 23.905], [10.391, 0.729, 23.969], [0.304, 7.698, 18.461], [1.689, 2.535, 18.591], [7.954, 4.232, 23.918], [10.471, 7.706, 16.424], [6.574, 0.73, 22.439], [7.985, 2.487, 21.956], [8.28, 9.508, 19.809], [0.214, 5.981, 22.156], [10.396, 4.228, 23.971], [1.59, 0.609, 20.28], [1.328, 0.73, 22.447], [9.243, 5.977, 23.542], [9.67, 9.607, 18.248], [1.191, 1.045, 16.59], [6.577, 7.73, 22.439], [6.998, 6.286, 18.172], [3.048, 5.992, 19.804], [6.395, 4.456, 16.069], [6.865, 9.507, 18.358], [2.736, 2.476, 21.965], [8.217, 5.953, 19.803], [5.458, 2.48, 22.151], [8.191, 2.506, 19.78], [9.649, 2.469, 18.133], [6.827, 2.308, 18.27], [9.565, 5.84, 18.162], [1.625, 9.406, 18.18], [5.165, 4.653, 14.304], [1.61, 4.638, 12.563], [4.155, 2.192, 17.839], [9.653, 0.284, 15.078], [0.997, 3.92, 16.659], [9.583, 2.571, 15.635], [9.347, 7.714, 19.92], [6.445, 6.544, 14.173], [2.803, 8.028, 11.929], [4.16, 0.761, 20.094], [8.32, 6.399, 15.991], [1.405, 5.038, 14.798], [0.763, 9.566, 15.782], [6.83, 0.725, 20.312], [8.431, 10.208, 13.549], [2.579, 5.803, 10.724], [5.71, 4.343, 18.167]]}, "structure_after_r2SCAN": {"cell_angstrom": [10.5, 10.5, 29.0], "elements": "O O O O O O O O Si O Si O O O Si O Si O O Si O Si O O Si Si Si O O O Si O O O Si O Si O O O Si O O O O O O O O Si Si Si Si O Si O O O O Si O O Si O Si O Si O O O Si Si Hf O O Hf Hf O O O O Hf O O O O O Hf O Hf O O O O Hf O O Hf O Hf O Hf O O O O O O Hf O O O O Hf Hf Hf O Hf O O Hf O O O Hf O Hf O O O Hf Hf O O Hf O Hf O O O Hf O Hf O O O O La O O O O La O O O O La Tm Tm O Tm La Tm", "tags": "00101010110110110010100000011110010101010110100010100010111100111010101121212222121221211112112121121212221122221211212211212212212211211112121111111111111111111111", "positions_angstrom": [[5.346, 7.885, 5.347], [6.791, 5.822, 5.748], [9.147, 7.796, 10.443], [0.037, 2.566, 6.563], [7.296, 6.236, 11.398], [3.437, 4.273, 7.982], [4.798, 5.477, 10.892], [1.665, 0.792, 5.595], [3.168, 8.235, 13.309], [7.347, 1.748, 10.161], [1.586, 2.216, 6.357], [7.026, 4.804, 9.374], [1.052, 9.378, 9.948], [2.336, 8.826, 7.093], [8.399, 1.006, 9.17], [9.831, 1.876, 9.253], [7.77, 0.373, 6.196], [4.191, 5.452, 5.723], [6.492, 3.756, 11.765], [1.474, 7.513, 7.57], [5.322, 1.41, 11.815], [8.383, 5.905, 6.017], [7.542, 0.557, 7.791], [5.347, 9.317, 7.543], [9.937, 8.491, 5.807], [5.214, 8.133, 8.658], [2.143, 9.734, 5.732], [1.59, 3.489, 9.618], [4.723, 8.703, 13.145], [3.862, 8.456, 9.532], [10.034, 9.208, 10.595], [5.153, 6.782, 7.743], [8.458, 3.424, 7.882], [2.886, 2.381, 12.129], [2.932, 2.97, 8.797], [3.192, 0.129, 10.782], [5.375, 6.476, 6.146], [7.145, 8.678, 12.086], [8.534, 5.994, 7.642], [3.064, 6.67, 13.708], [9.028, 3.075, 6.384], [7.755, 1.736, 12.825], [9.718, 4.507, 9.822], [8.937, 9.77, 5.896], [0.233, 2.655, 11.611], [9.098, 7.178, 5.27], [3.725, 9.862, 5.291], [1.899, 6.135, 6.79], [8.944, 10.124, 9.779], [8.52, 4.809, 8.753], [7.562, 7.723, 10.822], [2.922, 4.879, 6.551], [5.168, 9.394, 5.915], [10.449, 7.977, 7.261], [6.252, 8.336, 13.515], [0.84, 8.941, 5.028], [6.528, 8.05, 9.6], [1.206, 2.596, 14.136], [10.065, 9.572, 12.126], [1.473, 3.05, 12.635], [6.382, 10.398, 5.482], [2.355, 1.893, 7.743], [2.625, 9.168, 10.393], [4.038, 2.401, 9.783], [6.782, 2.144, 11.64], [8.192, 1.866, 5.688], [3.857, 1.533, 11.165], [2.261, 3.598, 5.759], [1.666, 7.047, 9.094], [8.988, 4.465, 5.532], [0.037, 3.086, 10.06], [6.339, 5.076, 10.803], [4.127, 2.502, 23.015], [7.047, 9.262, 14.536], [2.838, 4.256, 23.385], [5.642, 7.819, 18.22], [1.461, 4.254, 21.916], [0.339, 9.505, 21.619], [8.119, 5.998, 21.425], [8.114, 9.5, 21.424], [4.468, 9.473, 17.743], [4.124, 9.502, 23.016], [6.97, 4.303, 19.611], [5.592, 6.004, 21.618], [5.278, 7.753, 23.436], [9.464, 4.216, 19.625], [2.865, 9.503, 21.433], [2.439, 2.608, 16.115], [4.249, 7.774, 19.671], [0.455, 4.3, 18.261], [4.248, 4.192, 19.25], [8.083, 7.751, 23.377], [6.961, 7.751, 19.791], [3.279, 4.152, 15.076], [1.461, 7.756, 21.917], [1.714, 5.991, 17.865], [2.833, 0.753, 23.387], [3.052, 9.452, 19.271], [1.718, 7.775, 19.719], [4.129, 6.002, 23.013], [9.435, 0.777, 19.558], [6.712, 4.254, 21.91], [9.722, 4.949, 14.545], [10.524, 7.755, 23.44], [5.28, 4.253, 23.438], [2.835, 7.756, 23.389], [2.326, 9.27, 14.136], [1.77, 4.322, 19.84], [9.372, 9.502, 23.008], [2.869, 6.006, 21.432], [0.342, 2.505, 21.619], [5.588, 9.505, 21.62], [4.503, 6.216, 17.672], [9.374, 2.504, 23.009], [5.674, 0.689, 18.101], [0.443, 0.74, 18.184], [5.275, 0.754, 23.44], [3.234, 2.518, 19.401], [8.082, 0.756, 23.373], [10.522, 0.754, 23.437], [0.446, 7.672, 17.989], [1.747, 2.576, 18.089], [8.085, 4.256, 23.386], [10.767, 7.49, 15.84], [6.705, 0.755, 21.908], [8.116, 2.512, 21.425], [8.376, 9.511, 19.263], [0.344, 6.006, 21.624], [10.526, 4.252, 23.439], [1.724, 0.634, 19.748], [1.459, 0.754, 21.915], [9.374, 6.002, 23.011], [9.787, 9.577, 17.658], [1.184, 1.04, 16.231], [6.708, 7.754, 21.907], [7.084, 6.303, 17.666], [3.168, 5.999, 19.276], [6.596, 4.51, 15.575], [6.959, 9.524, 17.821], [2.867, 2.501, 21.433], [8.309, 5.98, 19.307], [5.589, 2.505, 21.62], [8.251, 2.511, 19.269], [9.694, 2.502, 17.702], [6.889, 2.341, 17.734], [9.652, 5.856, 17.692], [1.719, 9.374, 17.68], [5.11, 4.889, 13.997], [1.621, 4.662, 12.575], [4.167, 2.174, 17.259], [9.604, 0.355, 14.807], [0.926, 3.967, 16.265], [9.523, 2.646, 15.272], [9.47, 7.738, 19.405], [6.41, 6.811, 13.987], [2.58, 8.201, 11.712], [4.28, 0.775, 19.549], [8.34, 6.356, 15.57], [1.362, 5.45, 14.746], [0.737, 9.604, 15.44], [6.926, 0.749, 19.757], [8.437, 10.288, 13.269], [2.568, 5.906, 10.808], [5.803, 4.357, 17.667]]}, "notes_on_the_results": {"known_limit": "Where our DFT code holds a lanthanide's 4f shell in the core, it uses pslibrary's PAW files with an added f projector. That projector was set by agreement with VASP, so a repeat in VASP isn't wholly independent. "}, "run_times": ["melt and quench of 2 cells with the learned potential PET-MAD, 64 runs (164 atoms): 2,121 to 5,505 s each on 4 vCPUs (AMD EPYC, Intel Xeon).", "r²SCAN relaxation in our DFT code, 128 runs (164 atoms): 119 to 1,366 s each on 16 vCPUs (AMD EPYC, Intel Xeon).", "HSE06 single point in our DFT code, 4 runs (164 atoms): 464 to 1,400 s each on 16 vCPUs (AMD EPYC, Intel Xeon)."]}